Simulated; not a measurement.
{"formula": "CsRbSiTeS2", "space_group": "C2/m", "property": "orbital make-up of the electronic states", "method": {"name": "r²SCAN+rVV10, with Löwdin's projections of the states", "program": "our DFT code", "known_error": "In our tests on 61 crystals, our DFT code and VASP agreed within 0.05 eV on a centre and 1 point on a share nine times in ten, but another choice of orbitals often changes a share by 10 to 60% of itself, and typically moves a centre by 0.1 eV, or by 0.3 for an early metal's d and 0.7 for a metal's p."}, "notes": ["Our DFT code projects the states on free atoms' orbitals, made orthogonal by Löwdin's method, and our own script averages over energy, so counts and shares are approximate.", "A shell's centre is the mean energy of the middle 80% of its filled states, over all its element's atoms, and its marks are the means around their 10% and 90% points. Its count includes its share of the bonds, so a formally empty shell has one too.", "Energies are from the valence-band top, and states are counted down to −17 eV. A shell may have gaps between its marks, so its centre is a mean and needn't be a level. Weight in a distant band can pull a mark far out, and the centre too.", "The shares of the highest filled and the lowest empty state are means over any states that are degenerate with them. Those within 0.3 eV can differ, since a flatter band nearby can outweigh that state.", "The empty d shell of Cs isn't projected on, so the other atoms' shares take in part of that weight.", "These states are calculated without spin–orbit coupling, which would split Cs 5p, Rb 4p and Te 5p.", "The remaining notes are on the crystal's structure and ground state.", "The gap in r²SCAN+rVV10 is typically 20 to 30% too narrow, by our tests."], "caution": "Some of these results are doubtful; see the notes after them.", "structure": {"cell": {"a": 13.951, "b": 7.194, "c": 10.265, "beta": 126.88}, "sites": [["Cs", "4i", 0.2299, 0, 0.8469], ["Rb", "4i", 0.4306, 0, 0.6376], ["Si", "4i", 0.1142, 0, 0.1718], ["Te", "4i", 0.1059, 0, 0.4044], ["S", "4g", 0, 0.2249, 0], ["S", "4i", 0.284, 0, 0.2287]], "relaxed_in": "r²SCAN+rVV10", "starting_structure": "a calculated one from the Open Quantum Materials Database"}, "values": {"filled_shells": {"Cs 5p": {"electrons_per_atom": 6.0, "centre_eV": -8.25, "lower_mark_eV": -8.4, "upper_mark_eV": -8.0}, "Rb 4p": {"electrons_per_atom": 6.0, "centre_eV": -10.79, "lower_mark_eV": -11.0, "upper_mark_eV": -10.5}, "Si 3p": {"electrons_per_atom": 2.3, "centre_eV": null, "lower_mark_eV": null, "upper_mark_eV": -2.6}, "Te 5s": {"electrons_per_atom": 1.8, "centre_eV": -9.8, "lower_mark_eV": -10.9, "upper_mark_eV": -5.8}, "Te 5p": {"electrons_per_atom": 4.8, "centre_eV": -1.02, "lower_mark_eV": -3.7, "upper_mark_eV": -0.3}, "S 3p": {"electrons_per_atom": 4.9, "centre_eV": -2.6, "lower_mark_eV": -5.9, "upper_mark_eV": -1.0}}, "shares_within_0.3_eV_of_the_valence_band_top_percent": {"Te 5p": 82, "S 3p": 13, "Si 3p": 1, "the rest": 4}, "shares_within_0.3_eV_of_the_conduction_band_bottom_percent": {"S 3p": 22, "Si 3p": 12, "Te 5p": 11, "the rest": 55}, "shares_of_the_highest_filled_state_percent": {"Te 5p": 89, "S 3p": 9, "Si 3p": 1, "the rest": 2}, "shares_of_the_lowest_empty_state_percent": {"S 3p": 21, "Si 3p": 14, "Te 5p": 6, "the rest": 59}}, "ground_state": {"method": "r²SCAN+rVV10", "program": "our DFT code", "energy_above_hull_meV_per_atom": 7, "magnetic_order": "none"}, "notes_on_the_results": {"notes": ["Part of Si 3p lies far down, among the s bands, which pull its lower mark down to −13.1 eV, and can pull its centre too, which comes out at −6.23 eV, so neither is given as a value.", "The highest energy at which Cs 5p holds most of the states is −8.09 eV, and the next band begins 0.95 eV above that. The highest energy at which Rb 4p holds most of the states is −10.69 eV, and the next band begins 0.30 eV above that.", "The rest of the states lies in shells that aren't named, such as most elements' outer s, or in no orbital, as between the atoms. At the conduction-band bottom it is so large that the named shells are a poor description. Most metals' empty p shells aren't projected on, so their neighbours' counts and shares take in part of that weight."]}, "run_times": {"this_property": ["Our DFT code, r²SCAN+rVV10 single point with density of states (12 atoms, 4×4×4 k-mesh, 9×9×9 k-mesh for the density of states): 55 s on 16 vCPUs (Intel Xeon)."]}}